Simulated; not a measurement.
{"reaction": "SeMe(NH2) → SeMe + NH2", "what": "Loss of NH2 from amido(methyl)selenium as a radical, in the gas", "ligands": {"Me": "methyl", "NH2": "amido"}, "about": "Each species is calculated as one uncharged molecule in vacuum, in its lowest form found, whatever its form in a real solid, liquid or vapour. Molecules are chosen to fill series, and some have never been made.", "series": ["Loss of NH2 from MMe(NH2) as a radical, in the gas", "Loss of X from SeMeX as a radical, in the gas", "Loss of NH2 from Se(NH2)Z as a radical, in the gas"], "method": {"program": "The DFT code, in Gaussian basis sets, with all electrons and scalar relativity (X2C).", "structures": "Shapes, conformers and spins were searched with the learned potential OrbMol-v2. The lowest few of each spin were then relaxed in PBE0-D3(BJ), which also gave the harmonic vibrations. That used x2c-TZVPPall on C and H, and the energies' basis on other atoms.", "energies": "Single points on those structures, each with a search for lower electronic states, in x2c-TZVPPall (quadruple zeta from K on) with added diffuse functions, and with no counterpoise correction. Open shells are unrestricted, and so is a singlet where that lowers it. Each species has the spin that is lowest in ωB97M-V, which is the main method. ωB97M(2) is a double hybrid.", "CCSD(T)": "On restricted Hartree–Fock orbitals, in x2c-TZVPPall, plus MP2's change on going to x2c-QZVPPall with added diffuse functions. Hf to Hg instead have cc-pwCVTZ-PP and cc-pwCVQZ-PP, with core potentials. The valence is correlated, with any shells just under it, and the rest is frozen. It isn't extrapolated to a complete basis.", "thermal_terms": "An ideal gas at 1 bar, of rigid rotors with PBE0-D3(BJ)'s unscaled harmonic vibrations. The entropy of modes under about 100 cm⁻¹ is damped by Grimme's formula. Only one conformer counts, so entropies and free energies of floppy molecules are rough. All the methods share these terms, and the spin–orbit shift.", "charges_and_bond_orders": "Intrinsic charges and spin populations come from the DFT code's own form of intrinsic atomic orbitals, and bond orders are Wiberg–Mayer indices in similar orbitals.", "spin_orbit_coupling": "Only degenerate radicals' first-order lowering is counted, from their PBE0 orbitals, or for a free atom from the DFT code's built-in PBE atom."}, "check_against_measurements": "This reaction counts as unchecked, as the check had too few cases like it. On 36 measured main-group bond enthalpies (nearly all to H, halogens or alkyls, and none of them to Ga or In), ωB97M-V is off by a mean of 10 kJ/mol (3.1%), and passes the marks that were set beforehand.", "check_of_the_search": "Of 139 random reactions that were searched again, with 2.5 times the effort and other random starts, 0 of 263 species and 2 of 32 saddles came out over 4 kJ/mol lower. The largest fall in a barrier was 41 kJ/mol (13%). The reaction enthalpies moved by a mean of 0.1 kJ/mol (0.04%). That leaves out 1 whose repeat hadn't ended.", "products_less_reactants": {"enthalpy_at_298_K_kJ_per_mol": {"ωB97M-V": 237.5, "PBE0-D3(BJ)": 236.6, "r²SCAN-D4": 225.6, "ωB97M(2)": 246.2, "CCSD(T)": 237.2}, "agreement": "The 5 values agree on its sign. They span 21 kJ/mol, or 9% of ωB97M-V's.", "its_parts_kJ_per_mol": {"ωB97M-V electronic energy": 266.8, "spin–orbit shift": -10.4, "PBE0-D3(BJ) zero-point energy": -24.4, "heating to 298 K": 5.4}, "PBE0-D3(BJ)_entropy_at_298_K_J_per_mol_K": 148, "ωB97M-V_Gibbs_energy_at_1_bar_kJ_per_mol": {"298 K": 193, "500 K": 163, "700 K": 133}, "D3(BJ)_dispersion's_part_of_PBE0's_value_kJ_per_mol": 4.9}, "the_broken_bond_in_PBE0-D3(BJ)": {"ligand": "NH2", "distances_Å": {"Se–N": 1.855}, "bond_order": 0.98, "relaxed_force_constant_N_per_m": 278, "ligand's_intrinsic_charge_e": -0.21, "ligand's_Bader_charge_e": -0.34, "electronic_energy_to_part_the_unrelaxed_fragments_kJ_per_mol": 268, "their_relaxation_afterwards_kJ_per_mol": {"the rest": 0, "the ligand": -2}}, "ceilings_on_the_rate": {"method": "A rough ceiling, as no path was searched: the equilibrium constant, times the rate at which the two products would rejoin if every collision of hard spheres 5 Å across did so, and at most kT/h. A barrier to rejoining, a change of spin or the need to line up makes the real rate lower, perhaps by powers of ten. It's the forward rate alone, in the high-pressure limit, so a small molecule at a reactor's pressure can be far slower, and a surface far faster. The rates aren't checked against measurements, and an error of 10 kJ/mol changes one 8-fold at 300 °C. The methods share their entropies, whose error can be tenfold too, and isn't in the spread.", "200 °C": {"log10_of_the_rate_per_s": {"ωB97M-V": -8.4, "PBE0-D3(BJ)": -8.3, "r²SCAN-D4": -7.1, "ωB97M(2)": -9.4, "CCSD(T)": -8.4}, "spread_across_methods_in_powers_of_ten": 2.3, "in_ωB97M-V": {"set_by": "the products' parting", "ΔH_kJ_per_mol": 238, "log10_of_the_prefactor_of_exp(−ΔH/RT)_per_s": 17.8}}, "300 °C": {"log10_of_the_rate_per_s": {"ωB97M-V": -3.9, "PBE0-D3(BJ)": -3.8, "r²SCAN-D4": -2.8, "ωB97M(2)": -4.7, "CCSD(T)": -3.9}, "spread_across_methods_in_powers_of_ten": 1.9, "in_ωB97M-V": {"set_by": "the products' parting", "ΔH_kJ_per_mol": 238, "log10_of_the_prefactor_of_exp(−ΔH/RT)_per_s": 17.8}}, "400 °C": {"log10_of_the_rate_per_s": {"ωB97M-V": -0.7, "PBE0-D3(BJ)": -0.6, "r²SCAN-D4": 0.2, "ωB97M(2)": -1.4, "CCSD(T)": -0.7}, "spread_across_methods_in_powers_of_ten": 1.6, "in_ωB97M-V": {"set_by": "the products' parting", "ΔH_kJ_per_mol": 237, "log10_of_the_prefactor_of_exp(−ΔH/RT)_per_s": 17.7}}}, "species": [{"species": "SeMe(NH2)", "name": "amido(methyl)selenium", "formula": "CH5NSe", "spin": "singlet", "starts_relaxed": {"by the learned potential": 24, "by DFT, until clearly higher": 4}, "in_PBE0-D3(BJ)": {"bonds_to_the_centre": [{"ligand": "Me", "count": 1, "distances_Å": {"Se–C": 1.936}, "bond_order": 1.0, "relaxed_force_constant_N_per_m": 262, "ligand's_intrinsic_charge_e": -0.07}, {"ligand": "NH2", "count": 1, "distances_Å": {"Se–N": 1.855}, "bond_order": 0.98, "relaxed_force_constant_N_per_m": 278, "ligand's_intrinsic_charge_e": -0.21}], "angles_degrees": {"C–Se–N": [97]}, "centre's_charge_e": {"intrinsic": 0.28, "Bader": 0.42}, "dipole_moment_D": 0.45, "highest_filled_level_eV": -6.19, "orbital_gap_eV": 5.75, "zero_point_energy_kJ_per_mol": 167.1, "entropy_at_298_K_J_per_mol_K": 301, "strongest_harmonic_infrared_bands_[cm⁻¹,km/mol]": [[278, 33], [595, 41], [818, 47], [912, 16], [3641, 24]], "atoms_Å": "Se 0.000 0.000 0.000; C -0.128 1.778 -0.756; H -1.099 2.209 -0.524; H 0.661 2.370 -0.291; H 0.027 1.735 -1.831; N -1.410 -0.745 -0.947; H -2.103 -1.092 -0.297; H -1.070 -1.521 -1.498"}}, {"species": "SeMe", "name": "methylselenium", "formula": "CH3Se", "spin": "doublet", "⟨S²⟩_in_ωB97M-V": 0.753, "starts_relaxed": {"by the learned potential": 16, "by DFT, until clearly higher": 3}, "in_PBE0-D3(BJ)": {"bonds_to_the_centre": [{"ligand": "Me", "count": 1, "distances_Å": {"Se–C": 1.932}, "bond_order": 1.06, "relaxed_force_constant_N_per_m": 264, "ligand's_intrinsic_charge_e": -0.04}], "centre's_charge_e": {"intrinsic": 0.04, "Bader": 0.06}, "centre's_intrinsic_spin_population": 0.99, "dipole_moment_D": 1.49, "highest_filled_level_eV": -6.3, "orbital_gap_eV": 2.54, "zero_point_energy_kJ_per_mol": 92.3, "entropy_at_298_K_J_per_mol_K": 254, "strongest_harmonic_infrared_bands_[cm⁻¹,km/mol]": [[520, 29], [1366, 6], [1459, 12], [3056, 5], [3144, 7]], "atoms_Å": "Se 0.000 0.000 0.000; C -0.362 -0.458 -1.841; H -1.317 -0.046 -2.160; H 0.434 0.002 -2.432; H -0.327 -1.535 -1.984"}}, {"species": "NH2", "name": "aminyl radical", "formula": "H2N", "smiles": "[NH2]", "spin": "doublet", "⟨S²⟩_in_ωB97M-V": 0.753}], "run_times": ["search over shapes, conformers and spins, with the learned potential OrbMol-v2, 3 runs (3 to 8 atoms): 13 to 40 s each on 4 vCPUs (AMD EPYC).", "PBE0-D3(BJ) relaxations and vibrations, in the DFT code, 3 runs (3 to 8 atoms): 11 to 195 s each on 4 vCPUs (AMD EPYC).", "single points in four functionals, with PBE0's charges and bond orders, in the DFT code, 3 runs (3 to 8 atoms): 13 to 64 s each on 4 vCPUs (AMD EPYC).", "CCSD(T) in a triple-zeta basis, and MP2 in a quadruple-zeta one, in the DFT code (8 atoms): 17 s on 8 vCPUs (AMD EPYC).", "CCSD(T) in a triple-zeta basis, and MP2 in a quadruple-zeta one, in the DFT code, 2 runs (3 to 5 atoms): 6 to 53 s each on 4 vCPUs (AMD EPYC).", "PBE0-D3(BJ) single points of the two unrelaxed fragments, in the DFT code (5 atoms): 14 s on 4 vCPUs (AMD EPYC)."]}